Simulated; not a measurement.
{"material": "amorphous Si₅₈H₂₂C₁₅N₅ at 1.983 g/cm³", "family": "covalent amorphous films", "design": {"base": "Si", "second": "H", "second_percent": 22, "third": "C", "third_percent": 15, "fourth": "N", "fourth_percent": 5, "packing": 85}, "nominal_atomic_percent": {"C": 15.0, "H": 22.0, "N": 5.0, "Si": 58.0}, "method": "One cell of this glass, which learned potentials quenched from the melt and DFT then relaxed. One cell's values scatter about the glass's. Springs hindered gas molecules from forming while it was hot, and where there is Si they also hinder any O from bonding to C or H. The density is an input. So fast a quench leaves far more dangling bonds than a real film has, and the composition may really crystallise or unmix. VASP then calculated the cells in r²SCAN+rVV10 at one k-point, without spin. A cell counts as relaxed if no force is over 0.15 eV/Å. A learned potential proposes how the ions follow a strain or a field, and directions in which it slides are pinned. That can leave one cell's modulus a fifth too high. The moduli are Voigt's averages, an upper bound. Neighbours are counted within 0.4 Å of the sum of their covalent radii but not across four-membered rings, and their means are over the atoms other than hydrogen. The mean bond length averages each kind of bond's median, and leaves out bonds to hydrogen. The formation energy is from the elements' crystals and molecules, whose runs had their own cutoff and k-meshes, with no correction. The electrons' responses are plain r²SCAN's. The spectrum is of independent electrons on a finer mesh, with the empty bands raised by HSE06's shift. The index is at 633 nm, from ε∞ in a finite field, with that spectrum's dispersion. A defect's absorption can pull a cell's index below √ε∞.", "check_against_measurements": {"summary": "Against measurements on deposited films, at their measured densities, this method's mean error, and its root-mean-square error in a change, were: Young's modulus 15% high and 31% (9 cases, and 4 with no value); index 31% high and 76% (10 cases, and 7 with no value); dielectric constant κ 4% low and 23% (13 cases, and 1 with no value). Over amorphous materials of all sorts, they were 1% high and 2% for 50 bond lengths, and 1% high and 13% for 53 coordination numbers. The index did no better than predicting no change. No formation energy or thermal conductivity was compared.", "properties": {"Young's modulus": {"bar": "missed, with an error in a change of 31%, against a bar of 22% and 143% for predicting no change", "least_change_taken_as_resolved": "37%"}, "dielectric constant κ": {"bar": "missed, with an error in a change of 23%, against a bar of 15% and 40% for predicting no change", "least_change_taken_as_resolved": "27%"}, "mean bond length": {"bar": "missed, with an error in a change of 2.7% among films, against a bar of 2% and 22% for predicting no change", "least_change_taken_as_resolved": "4%"}, "mean coordination number": {"bar": "missed, with an error in a change of 13% (15% among films), against a bar of 10% and 69% for predicting no change", "least_change_taken_as_resolved": "17%"}}, "failed": {"refractive index": "an error in a change of 76%, against a bar of 3.5% and 18% for predicting no change"}}, "caution": "Some of these results are doubtful; see the notes after them.", "atoms_in_the_cell": {"C": 18, "H": 26, "N": 6, "Si": 69}, "density_g_per_cm3": 1.983, "youngs_modulus_gpa": 74.316, "mean_coordination": 3.72, "mean_bond_length_angstrom": 2.208, "formation_energy_ev_per_atom": 0.163, "pressure_gpa": -1.99, "bulk_modulus_gpa": 44.792, "shear_modulus_gpa": 30.371, "hse06_gap_between_levels_at_gamma_ev": 0.597, "failures": ["It gave no response to a field. Its ε∞ was very uneven or far too large, as a level in the gap can make it, and is left out."], "structure_from_the_learned_potential": {"cubic_cell_side_angstrom": 12.377, "positions_angstrom": {"C": [[0.524, 1.073, 5.177], [7.96, 0.438, 9.986], [4.289, 12.028, 7.915], [8.504, 4.383, 6.769], [3.839, 11.028, 6.848], [10.081, 2.764, 8.945], [2.394, 11.388, 6.408], [4.475, 2.43, 9.926], [1.557, 4.617, 7.558], [0.347, 1.106, 9.613], [10.239, 1.146, 11.455], [3.198, 2.497, 10.357], [3.778, 5.07, 6.557], [7.67, 1.971, 10.08], [12.12, 0.851, 6.259], [2.255, 7.014, 7.18], [2.626, 5.555, 7.074], [6.745, 5.659, 10.252]], "H": [[6.631, 5.522, 11.331], [3.959, 5.622, 11.232], [1.433, 4.709, 8.642], [6.866, 4.699, 9.761], [0.15, 2.043, 9.096], [1.901, 11.757, 7.313], [2.438, 2.631, 9.591], [3.877, 3.984, 6.561], [1.42, 7.145, 7.872], [5.277, 11.782, 8.312], [3.852, 10.024, 7.293], [5.719, 0.625, 11.339], [1.776, 3.578, 7.308], [7.032, 12.267, 9.8], [0.586, 4.878, 7.123], [4.002, 8.537, 9.516], [0.264, 9.923, 9.53], [0.902, 1.336, 10.525], [0.111, 0.24, 7.085], [7.497, 2.423, 9.095], [4.336, 0.659, 7.496], [3.097, 7.616, 7.532], [5.832, 6.118, 9.879], [1.018, 0.503, 9.001], [4.633, 2.491, 8.847], [3.593, 12.045, 8.76]], "N": [[1.786, 11.078, 3.978], [9.63, 6.122, 10.754], [0.682, 2.822, 2.635], [9.316, 0.186, 7.165], [10.395, 2.543, 7.835], [8.134, 4.474, 7.865]], "Si": [[10.933, 7.237, 10.298], [9.324, 2.438, 2.095], [3.782, 1.71, 1.433], [2.652, 5.163, 11.788], [11.037, 9.003, 11.91], [5.255, 9.428, 3.818], [6.818, 0.212, 4.751], [8.494, 10.098, 2.21], [0.674, 6.338, 11.087], [6.506, 4.478, 4.288], [11.106, 8.227, 1.751], [2.476, 5.457, 1.72], [8.674, 0.078, 11.716], [12.11, 1.729, 3.624], [5.695, 2.291, 4.568], [9.63, 7.943, 8.396], [8.76, 4.718, 1.537], [2.486, 10.876, 11.282], [9.956, 2.415, 4.371], [9.386, 2.67, 10.693], [3.298, 11.766, 0.977], [10.131, 8.025, 6.06], [1.854, 3.885, 3.417], [6.954, 11.813, 2.523], [5.34, 10.925, 5.614], [9.803, 4.781, 11.838], [6.626, 7.228, 7.154], [5.963, 2.069, 11.001], [3.457, 2.023, 3.836], [8.886, 4.445, 4.961], [8.819, 11.436, 5.891], [2.144, 0.169, 4.91], [7.566, 8.959, 10.844], [8.993, 10.14, 12.257], [11.959, 5.127, 0.411], [7.894, 7.989, 5.415], [1.74, 8.337, 11.825], [7.438, 8.154, 3.068], [10.684, 10.196, 3.027], [6.445, 4.773, 1.867], [11.004, 10.134, 5.359], [2.57, 2.847, 12.123], [8.33, 9.882, 8.782], [11.028, 1.444, 0.732], [0.419, 6.636, 2.189], [0.423, 2.956, 0.877], [3.756, 8.924, 10.938], [1.246, 10.143, 5.385], [1.812, 7.682, 5.431], [8.203, 6.794, 9.976], [5.834, 2.693, 0.856], [1.865, 8.584, 1.726], [5.175, 5.996, 5.72], [5.681, 8.89, 12.274], [11.815, 12.132, 2.175], [5.177, 10.494, 1.68], [9.467, 6.739, 2.617], [3.745, 7.263, 2.294], [1.533, 10.944, 2.266], [5.917, 7.093, 1.482], [10.506, 6.165, 4.681], [9.284, 12.023, 8.84], [7.598, 1.181, 1.188], [0.136, 10.544, 10.895], [11.236, 0.122, 10.209], [7.144, 9.851, 6.715], [3.976, 7.617, 4.521], [10.34, 1.371, 6.455], [0.52, 5.85, 4.393]]}}, "structure_relaxed_by_dft": {"cubic_cell_side_angstrom": 12.377, "positions_angstrom": {"C": [[0.545, 1.095, 5.183], [7.972, 0.429, 9.976], [4.292, 12.087, 7.921], [8.336, 4.615, 6.574], [3.856, 11.047, 6.878], [10.054, 2.807, 8.965], [2.394, 11.381, 6.453], [4.493, 2.425, 9.894], [1.456, 4.607, 7.575], [0.324, 1.143, 9.616], [10.248, 1.091, 11.455], [3.214, 2.446, 10.339], [3.633, 4.955, 6.436], [7.667, 1.96, 10.095], [12.183, 0.999, 6.317], [2.268, 6.97, 7.208], [2.548, 5.497, 7.046], [6.895, 5.491, 10.233]], "H": [[6.884, 5.217, 11.3], [3.965, 5.603, 11.158], [1.388, 4.693, 8.669], [7.101, 4.594, 9.643], [0.099, 2.021, 9.009], [1.889, 11.721, 7.367], [2.435, 2.59, 9.586], [3.66, 3.863, 6.416], [1.462, 7.132, 7.933], [5.306, 11.893, 8.293], [3.877, 10.054, 7.355], [5.711, 0.58, 11.327], [1.615, 3.559, 7.305], [7.045, 12.253, 9.775], [0.476, 4.922, 7.184], [4.09, 8.608, 9.492], [0.277, 9.874, 9.491], [0.771, 1.484, 10.558], [0.22, 0.471, 7.179], [7.507, 2.407, 9.099], [4.286, 0.715, 7.484], [3.151, 7.522, 7.55], [5.903, 5.856, 9.966], [1.102, 0.558, 9.116], [4.649, 2.558, 8.818], [3.618, 12.082, 8.787]], "N": [[1.789, 11.09, 4.01], [9.662, 6.121, 10.788], [0.743, 2.772, 2.622], [9.357, 0.268, 7.165], [10.295, 2.698, 7.823], [7.627, 5.278, 7.24]], "Si": [[10.961, 7.237, 10.322], [9.314, 2.369, 2.08], [3.785, 1.717, 1.477], [2.671, 5.114, 11.719], [11.043, 9.018, 11.918], [5.221, 9.43, 3.853], [6.771, 0.244, 4.7], [8.463, 10.048, 2.233], [0.725, 6.398, 11.123], [6.438, 4.361, 4.192], [11.136, 8.245, 1.765], [2.531, 5.427, 1.672], [8.664, 0.03, 11.719], [12.131, 1.71, 3.605], [5.663, 2.315, 5.106], [9.642, 7.939, 8.415], [8.782, 4.708, 1.574], [2.545, 11.0, 11.184], [9.962, 2.392, 4.331], [9.38, 2.645, 10.757], [3.288, 11.778, 0.964], [10.044, 8.011, 6.059], [1.933, 3.837, 3.392], [6.944, 11.782, 2.516], [5.343, 10.942, 5.627], [9.854, 4.785, 11.878], [6.554, 6.808, 7.237], [5.942, 2.029, 10.988], [3.584, 2.002, 3.91], [8.918, 4.43, 4.821], [8.825, 11.58, 5.828], [2.178, 0.176, 4.95], [7.522, 8.96, 10.817], [8.97, 10.085, 12.268], [12.018, 5.092, 0.421], [7.75, 8.013, 5.561], [1.786, 8.436, 11.825], [7.417, 8.134, 3.158], [10.657, 10.197, 3.035], [6.443, 4.784, 1.828], [10.968, 10.14, 5.365], [2.589, 2.802, 12.101], [8.327, 9.882, 8.759], [11.048, 1.404, 0.728], [0.455, 6.584, 2.143], [0.467, 2.904, 0.863], [3.788, 8.968, 10.909], [1.252, 10.138, 5.402], [1.817, 7.663, 5.452], [8.223, 6.799, 10.009], [5.832, 2.69, 0.834], [1.867, 8.615, 1.742], [5.09, 5.825, 5.631], [5.67, 8.918, 12.293], [11.821, 12.108, 2.184], [5.131, 10.498, 1.695], [9.463, 6.772, 2.64], [3.739, 7.265, 2.307], [1.552, 10.959, 2.295], [5.928, 7.127, 1.511], [10.544, 6.181, 4.679], [9.304, 12.038, 8.826], [7.577, 1.144, 1.16], [0.195, 10.488, 10.871], [11.258, 0.083, 10.187], [7.273, 10.013, 6.641], [3.98, 7.576, 4.541], [10.369, 1.451, 6.449], [0.556, 5.846, 4.355]]}}, "notes_on_the_results": {"known_limit": "A later test found that the cells of amorphous Si₅₈H₂₂C₁₅N₅ at 1.983 g/cm³ (a packing of 85) have partly unmixed. On average, Si is 81% of the atoms in a cell's richer half and 41% in the other, where a random mix would give about 66% and 51%. The means over the cells may therefore depend on their size, and needn't be a uniform film's. "}, "run_times": ["melt and quenches on learned NEPs in LAMMPS, and an anneal on PET-MAD-S 1.6, 6 runs (117 to 119 atoms): 3,050 to 3,279 s each on 4 vCPUs (Intel Xeon).", "r²SCAN+rVV10 relaxation in VASP, 6 runs (117 to 119 atoms): 724 to 2,940 s each on 16 vCPUs (AMD EPYC).", "r²SCAN response to a field in VASP, 2 runs (119 atoms): 3,110 to 3,461 s each on 16 vCPUs (AMD EPYC).", "r²SCAN+rVV10 force constants in VASP (119 atoms): 1,026 s on 16 vCPUs (AMD EPYC).", "r²SCAN+rVV10 elastic constants in VASP, 6 runs (117 to 119 atoms): 1,051 to 4,948 s each on 16 vCPUs (AMD EPYC).", "HSE06 levels in VASP, 4 runs (117 to 119 atoms): 102 to 364 s each on 16 vCPUs (AMD EPYC, Intel Xeon).", "r²SCAN optical spectrum in VASP, 4 runs (117 to 119 atoms): 715 to 1,388 s each on 16 vCPUs (AMD EPYC).", "r²SCAN+rVV10 force constants in VASP, with no result: 588 s on 16 vCPUs (AMD EPYC).", "r²SCAN response to a field in VASP, with no result, 2 runs: 80 to 121 s each on 16 vCPUs (AMD EPYC, Intel Xeon)."]}